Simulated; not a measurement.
{"material": "amorphous La₅₄Hf₂₄Al₂₂ oxynitride with 48% N", "nominal_atomic_percent": {"Al": 9.54, "Hf": 10.41, "La": 23.41, "N": 27.19, "O": 29.45}, "how_its_cells_were_made": "The learned potential PET-MAD-S 1.6 cooled 6 melts of about 99 atoms (starting temperature 4300 to 4500 K) at 95 to 99 K/ps, with its pressure corrected to DFT's, to 45% of their starting temperature, and then to 300 K in a few ps. VASP, in r²SCAN+rVV10 without spin, then relaxed each glass's atoms and volume at 0 K. Springs kept the hot anions from pairing. So fast a quench leaves more disorder than a real glass has, and the composition may really crystallise or unmix.", "cell": "Number 4 of 6. One cell's values scatter about the glass's.", "atoms_in_the_cell": {"Al": 9, "Hf": 10, "La": 24, "N": 27, "O": 29}, "structure": {"method": "A learned potential's quench, last relaxed in r²SCAN+rVV10 by our DFT code.", "cubic_cell_side_angstrom": 11.565, "positions_angstrom": {"Al": [[5.64, 2.27, 3.1], [3.99, 6.08, 10.62], [2.83, 3.21, 8.3], [5.5, 4.11, 8.52], [2.09, 10.78, 0.89], [5.63, 1.03, 7.88], [9.96, 1.98, 6.03], [6.15, 9.86, 6.04], [4.06, 8.13, 4.95]], "Hf": [[7.29, 9.9, 3.2], [8.37, 1.65, 2.38], [8.45, 7.57, 1.12], [7.08, 0.76, 5.27], [1.45, 9.08, 2.91], [1.29, 6.18, 8.97], [0.97, 0.5, 6.68], [5.28, 7.33, 7.98], [3.67, 5.59, 6.14], [1.58, 0.66, 10.17]], "La": [[11.35, 2.99, 8.98], [0.08, 7.59, 11.52], [10.39, 10.99, 4.22], [2.71, 9.14, 9.53], [5.79, 0.16, 0.36], [3.74, 2.13, 5.59], [3.98, 11.05, 3.67], [4.77, 7.99, 1.09], [10.47, 6.6, 3.63], [9.09, 5.7, 9.16], [0.5, 4.27, 5.8], [7.54, 3.92, 6.23], [6.56, 6.52, 3.88], [2.49, 5.32, 2.73], [6.81, 4.65, 0.12], [7.56, 9.07, 9.77], [8.8, 8.26, 6.22], [1.09, 8.37, 6.27], [10.29, 11.27, 0.48], [8.31, 1.58, 9.55], [10.75, 4.03, 0.7], [3.41, 3.04, 0.09], [10.89, 10.21, 8.82], [0.97, 1.88, 2.9]], "N": [[1.72, 11.23, 8.37], [2.31, 6.81, 10.54], [4.95, 7.7, 10.02], [8.33, 8.12, 3.18], [6.66, 8.64, 7.35], [1.01, 10.14, 11.05], [11.25, 5.38, 9.91], [3.67, 7.67, 6.76], [5.31, 11.51, 6.35], [5.46, 5.42, 7.09], [10.32, 1.99, 1.95], [6.77, 3.06, 1.92], [7.89, 10.39, 5.24], [4.81, 4.51, 10.14], [2.3, 4.94, 7.63], [2.01, 2.68, 9.83], [4.1, 6.47, 4.2], [0.81, 8.14, 8.59], [3.1, 0.6, 0.14], [8.73, 1.8, 4.68], [4.56, 2.61, 7.84], [6.3, 0.45, 3.21], [0.77, 10.98, 2.34], [3.22, 9.61, 1.8], [11.15, 1.18, 10.35], [9.92, 6.25, 1.31], [5.54, 9.08, 4.36]], "O": [[1.69, 2.38, 7.1], [8.85, 11.1, 2.53], [4.07, 5.7, 0.87], [8.87, 10.9, 9.71], [8.97, 3.74, 10.71], [3.89, 2.04, 3.0], [11.36, 8.8, 4.12], [9.27, 8.18, 8.45], [0.23, 4.64, 3.53], [11.3, 10.32, 6.4], [7.28, 3.99, 8.62], [6.69, 6.51, 1.6], [2.63, 9.11, 4.53], [11.42, 6.5, 5.9], [5.94, 2.73, 4.83], [1.57, 3.56, 1.33], [6.05, 0.52, 9.57], [7.29, 1.57, 7.25], [7.93, 0.94, 0.37], [11.46, 1.69, 5.09], [7.86, 6.84, 10.72], [2.73, 4.16, 4.89], [2.24, 0.37, 5.11], [1.08, 7.27, 2.15], [9.89, 3.59, 6.83], [8.32, 6.06, 5.38], [6.58, 9.58, 1.11], [10.54, 1.07, 7.47], [9.6, 8.91, 0.09]]}}, "density": {"method": "The volume that VASP's r²SCAN+rVV10 gave after the learned potential's quench.", "known_error": "It was 4% from the measured density (root mean square) in 45 oxide glasses and dense films.", "g_per_cm3": 6.66}, "thermal_conductivity": {"method": "Calculated by the harmonic theory of Allen and Feldman, in r²SCAN+rVV10 without spin, by our plane-wave PAW DFT code. That relaxed the cell's atoms again at its volume, to 0.003 eV/Å, and found its force constants by perturbation theory, at 500 eV and Γ. They were interpolated to 4×4×4 wavevectors, with the long-ranged forces of the Born charges. A mode's diffusivity sums its couplings to the others by the heat flux, and we gave that sum's delta function a Gaussian's standard deviation of 0.99 meV, which is four spacings of the lower half of the modes. The modes have Bose–Einstein statistics, and the structure is frozen at every temperature. Anharmonicity, the long free paths of sound waves, any electrons' heat and a film's interfaces are left out.", "known_error": "It usually reads low, and it failed its check on films. For about 55 bulk oxide glasses at room temperature, it gave a median 0.8 of the measured value, and 0.65 to 1.1 for eight in ten. About a quarter of those were measured as diffusivities, which we multiplied by our own heat capacities. For 19 oxide and nitride films the median was 0.8 too, but that range was 0.5 to 1.6, and it predicted the changes between one laboratory's films no better than assuming none. In–Zn and In–Ga–Zn oxides read 0.45 to 0.75, and no oxide of Hf or Zr could be checked. Other temperatures are nearly unchecked, and the cold values can be much lower still, as Si₃N₄'s was at 100 K.", "at_300_k_w_per_m_k": 0.716, "along_x_y_and_z_at_300_k_w_per_m_k": [0.703, 0.749, 0.694], "by_temperature_w_per_m_k": {"100 K": 0.382, "150 K": 0.511, "200 K": 0.604, "250 K": 0.67, "300 K": 0.716, "400 K": 0.771, "500 K": 0.801, "600 K": 0.819}}, "dielectric_response": {"method": "Perturbation theory in r²SCAN+rVV10 by our DFT code, on a shifted 2×2×2 mesh, with the ions' part from the harmonic modes at Γ. One soft mode can dominate that part in a cell.", "known_error": "These weren't themselves checked against measurements. In 356 oxide cells both constants were a median 2% above those of a method in VASP, whose static constant erred by about 25% against measured oxides. That one was 1.6 to 1.8 times too high for five of nine films with much La or Zr, and only 0.4 to 0.6 of the four highest measured constants, those of Nb₂O₅, SrTa₂O₆, LaLuO₃ and a bismuth borate.", "electronic_dielectric_constant": 5.34, "static_dielectric_constant": 24.5, "mean_born_charges_e": {"Al": 2.47, "Hf": 4.12, "La": 4.13, "N": -3.1, "O": -2.72}}, "run_times": ["r²SCAN+rVV10 relaxation, perturbation theory with a field and Allen–Feldman sums in our DFT code (99 atoms): 676 s on 16 vCPUs (AMD EPYC)."]}